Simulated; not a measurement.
{"formula": "Y2Ir3GaSi4", "space_group": "P-4m2", "property": "Bader charges", "method": {"name": "r²SCAN, with Bader's analysis of the density", "program": "our DFT code", "known_error": "In our tests on over 100 crystals, our DFT code's and VASP's mean charges of an element differed by 0.01 e in the median, and by about 0.3 e at most, in perchlorates, where our DFT code's match a calculation with all the electrons."}, "notes": ["Sites are numbered by element in the order of the structure's list, and are given only where an element's atoms differ by 0.05 e or more.", "A Bader charge is not an oxidation state: in a salt it's usually smaller, and in an alloy it also counts how the atoms share the space.", "Our own script averages the atoms' charges, and gives any maximum of the density on a bond between two like atoms of a non-metal or metalloid to those atoms.", "Electrons between the atoms, as in an electride, count as an atom's unless the density has a maximum there.", "The values leave out spin–orbit coupling."], "values": {"mean_charges_e": {"Y": 1.79, "Ir": -2.29, "Ga": 0.19, "Si": 0.77}, "charges_of_unlike_sites_e": {"Ir1": -1.58, "Ir2": -2.64, "Si1": 1.28, "Si2": 1.22, "Si3": 0.3}, "mean_basin_volumes_Å3": {"Y": 14.6, "Ir": 25.2, "Ga": 14.7, "Si": 12.3}}, "structure": {"cell": {"a": 4.083, "c": 10.1}, "sites": [["Y", "2g", 0, 0.5, 0.2559], ["Ir", "1a", 0, 0, 0], ["Ir", "2g", 0, 0.5, 0.6246], ["Ga", "1b", 0.5, 0.5, 0], ["Si", "1c", 0.5, 0.5, 0.5], ["Si", "1d", 0, 0, 0.5], ["Si", "2g", 0, 0.5, 0.8567]], "relaxed_in": "r²SCAN", "starting_structure": "a calculated one from the Alexandria database"}, "ground_state": {"method": "r²SCAN", "program": "our DFT code", "energy_above_hull_meV_per_atom": 87, "magnetic_order": "none"}, "run_times": {"this_property": ["Our DFT code, r²SCAN single point with Bader charges (10 atoms, 576 k-points): 35 s on 4 vCPUs (AMD EPYC)."]}}